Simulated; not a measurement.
{"formula": "Ba3WO6", "space_group": "P-1", "property": "Seebeck coefficient against doping and temperature", "of": {"carriers": "holes"}, "method": {"name": "Boltzmann equation at a constant relaxation time, on r²SCAN's bands with spin–orbit coupling", "program": "The DFT code and BoltzTraP2 26.3.1", "known_error": "In our only tests with gaps over 1 eV in r²SCAN, on three oxides and TiCoSb, whose gaps reach 2.2 eV, it fell short of all 14 measured coefficients, typically by a third. Our checks add no k-points between the lines that a note describes, so a value can occasionally be off by several times what they show, above all where many bands cross near an edge, as in a supercell."}, "notes": ["Each mass is that of one parabolic band with as many holes and the same conductivity or Seebeck coefficient.", "The values without an axis are for grains of all orientations side by side. In so low a symmetry the axes are the conductivity's principal ones, which are found anew at each doping and temperature.", "While one sign of carrier conducts, the coefficient depends on how the relaxation time changes with energy, and not on its length. The second set of values has scattering in proportion to the density of states, which in doped crystals missed measurements by more, nearly always falling short, and sometimes had the wrong sign.", "Doping only moves the Fermi level in the static crystal's bands, which is crude at 10²¹ per cm³. Phonon drag and polarons are left out, and whether the crystal can be so doped or so heated isn't calculated.", "The remaining notes are on the crystal's structure and ground state.", "In a wide-gap oxide of Ti, V, Nb, Ta, Mo or W, the gap in r²SCAN is typically 0 to 15% below the measured edge of absorption, by our tests."], "caution": "Some of these results are doubtful; see the notes after them.", "structure": {"cell": {"a": 6.063, "b": 6.541, "c": 8.785, "alpha": 86.46, "beta": 90.06, "gamma": 89.73}, "sites": [["Ba", "2i", 0.2462, 0.2945, 0.2423], ["Ba", "2i", 0.2461, 0.7775, 0.4989], ["Ba", "2i", 0.2488, 0.8219, 0.0348], ["W", "2i", 0.2542, 0.2224, 0.7358], ["O", "2i", 0.0043, 0.0321, 0.729], ["O", "2i", 0.0692, 0.4481, 0.686], ["O", "2i", 0.1975, 0.2331, 0.9531], ["O", "2i", 0.3076, 0.1777, 0.5255], ["O", "2i", 0.4428, 0.9771, 0.7911], ["O", "2i", 0.4831, 0.6198, 0.257]], "relaxed_in": "r²SCAN", "starting_structure": "a calculated one from the Alexandria database"}, "values": {"net_doping_per_cm3": [1e+18, 1e+19, 1e+20, 1e+21], "seebeck_coefficient_microvolt_per_K": {"300 K": [725, 527, 329, 134], "600 K": [780, 582, 383, 185], "900 K": [820, 621, 423, 226]}, "seebeck_coefficient_with_scattering_by_density_of_states_microvolt_per_K": {"300 K": [685, 487, 291, 110], "600 K": [758, 559, 361, 166], "900 K": [797, 599, 400, 203]}, "seebeck_coefficient_by_axis_microvolt_per_K": {"best conducting": {"300 K": [722, 524, 326, 131], "600 K": [771, 572, 374, 173], "900 K": [803, 605, 406, 207]}, "second": {"300 K": [740, 542, 344, 151], "600 K": [811, 613, 415, 220], "900 K": [858, 659, 461, 265]}, "third": {"300 K": [722, 523, 325, 130], "600 K": [780, 582, 383, 186], "900 K": [831, 633, 435, 240]}}, "conductivity_over_relaxation_time_1e18_per_ohm_m_s": {"300 K": [0.0061, 0.061, 0.6, 5.1], "600 K": [0.0039, 0.039, 0.38, 3.4], "900 K": [0.0027, 0.027, 0.27, 2.5]}, "conductivity_over_relaxation_time_by_axis_1e18_per_ohm_m_s": {"best conducting": {"300 K": [0.013, 0.13, 1.3, 11], "600 K": [0.0078, 0.078, 0.77, 6.8], "900 K": [0.0052, 0.052, 0.52, 4.7]}, "second": {"300 K": [0.0031, 0.031, 0.3, 2.8], "600 K": [0.0023, 0.023, 0.23, 2.2], "900 K": [0.002, 0.02, 0.2, 1.9]}, "third": {"300 K": [0.0023, 0.023, 0.23, 1.9], "600 K": [0.0014, 0.014, 0.14, 1.3], "900 K": [0.001, 0.01, 0.1, 0.95]}}, "fermi_level_below_the_valence_band_top_eV": {"300 K": [-0.16, -0.1, -0.04, 0.03], "600 K": [-0.38, -0.26, -0.14, -0.01], "900 K": [-0.62, -0.44, -0.26, -0.07]}, "conductivity_mass_in_electron_masses": {"300 K": [4.6, 4.6, 4.7, 5.5], "600 K": [7.3, 7.3, 7.4, 8.2], "900 K": [10, 10, 10, 11]}, "seebeck_mass_in_electron_masses": {"300 K": [6.0, 6.0, 5.9, 5.2], "600 K": [4.6, 4.6, 4.6, 4.2], "900 K": [4.2, 4.2, 4.1, 4.0]}, "highest_power_factor_over_relaxation_time_1e10_W_per_m_K2_s": {"300 K": 10, "600 K": 12, "900 K": 13}, "doping_at_that_power_factor_per_cm3": {"300 K": 6e+20, "600 K": 9e+20, "900 K": 1e+21}, "seebeck_coefficient_at_that_power_factor_microvolt_per_K": {"300 K": 182, "600 K": 194, "900 K": 226}, "gap_of_these_bands_eV": 3.28}, "ground_state": {"method": "r²SCAN", "program": "dft", "energy_above_hull_meV_per_atom": 37, "magnetic_order": "none"}, "notes_on_the_results": {"notes": ["The bands have a gap of 3.28 eV, against a gap of 3.30 eV without spin–orbit coupling.", "Within 0.3 eV of their top, the valence bands have maxima at the zone-boundary point k = (0, 0.5, 0.5) (one valley), at the zone-boundary point k = (0.5, 0, 0) (one valley, 0.01 eV lower), at the zone-boundary point k = (0, 0.5, 0) (one valley, 0.09 eV lower), at the zone-boundary point k = (0.5, 0.5, 0) (one valley, 0.18 eV lower) and further off at other points. Here k is in the reciprocal axes of the conventional cell. Valleys with a barrier of under 15 meV between them count as one. Where two bands cross, the interpolation can make the crossing look like a valley.", "The sums count the calculated bands' states within 1.2 eV of the band edges, with BoltzTraP2's limit on the Fermi function's argument (fd._FD_XMAX) set to 60. For the second set, our script finds the mean squared velocity at each energy in bins of 0.005 meV, on up to eight randomly shifted k-meshes.", "BoltzTraP2 interpolated the bands from 844 k-points that symmetry leaves distinct, and misses further points near the edges by about 1 meV. The crystal's lattice planes lie up to 8.8 Å apart, so each k-point near a band edge was put on a line of 12 across the zone, at right angles to those planes. As a check, the sums were repeated with lines of half as many, and with a Fourier series that is smoother from one line to the next, each time with other random shifts. That changes the given tables of Seebeck coefficients and conductivities by 3% or less, with a coefficient's size taken as at least 86 μV/K and at most 500.", "The highest power factor is sought among the dopings of 10¹⁷ to 10²¹ per cm³ that give the coefficient the carriers' own sign, and leave the Fermi level within 0.5 eV of the gap. At 900 K it is still rising at one of those limits.", "The remaining notes are on the crystal's structure and ground state.", "The crystal lies 37 meV per atom above another structure of this formula, one built by analogy with a form of Sr₃WO₆, in space group P1."]}, "run_times": {"this_property": ["r²SCAN+SOC single point with band energies, 4 runs (20 atoms, 32 k-points): from 39 s (bands at 20 k-points) to 94 s (bands at 122 k-points) on 16 vCPUs, summing to 4.4 min.", "r²SCAN+SOC single point with band energies, 3 runs (20 atoms, 32 k-points): from 3.5 min to 8.8 min (both of those: bands at 190 k-points) on 16 vCPUs (Intel Xeon), summing to 17 min.", "BoltzTraP2, band interpolation and Boltzmann transport, 3 runs (20 atoms, 23 bands): from 37 s (439 irreducible k-points) to 41 s (844 irreducible k-points) on 4 vCPUs (Intel Xeon), summing to 2.0 min.", "BoltzTraP2, band interpolation and search for valleys (20 atoms, 23 bands, 279 irreducible k-points): 5 s on 4 vCPUs (AMD EPYC).", "Together these used 5.8 vCPU-hours."]}}